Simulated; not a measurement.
{"formula": "LiAl", "space_group": "Fd-3m", "property": "relaxed structure and ground state", "method": {"name": "optB88-vdW", "program": "VASP 6.6.1", "in_general": "The crystal is relaxed with density functional theory in VASP, a plane-wave PAW code, using optB88-vdW, a nonlocal van der Waals functional, with spin. DFT starts from a learned potential's guess (PET-MAD or PET-OMat) where that lies near the starting structure, and from the starting structure too where the guess goes far. A few collinear magnetic orders are tried wherever a moment survives, and the relaxation keeps the starting symmetry unless such an order lowers it. All this is at 0 K, for perfectly ordered crystals, without zero-point energy, spin–orbit coupling or a Hubbard U. VASP gives the energies, forces and stresses, and our own optimiser moves the atoms and the cell, with the stress corrected for the finite cutoff."}, "values": {"volume_Å3_per_atom": 16.04, "density_g_per_cm3": 1.76, "formation_energy_eV_per_atom": -0.246, "band_gap_eV": 0.0, "magnetic_order": "none"}, "structure": {"origin_choice": 2, "cell": {"a": 6.355}, "sites": [["Li", "8a", 0.125, 0.125, 0.125], ["Al", "8b", 0.375, 0.375, 0.375]], "relaxed_in": "optB88-vdW", "starting_structure": "a calculated one from the Materials Project", "before_relaxation": {"space_group": "Fd-3m", "origin_choice": 2, "cell": {"a": 6.327}, "sites": [["Li", "8a", 0.125, 0.125, 0.125], ["Al", "8b", 0.375, 0.375, 0.375]]}}, "notes_on_the_results": {"notes": ["Relaxed LiAl: space group Fd-3m, 4 atoms in the primitive cell, 16.04 Å³ per atom, 1.76 g/cm³", "Neighbours: Li has 4 Li at 2.75 Å and 10 Al (4 at 2.75 and 6 at 3.18 Å). Al has 4 Al at 2.75 Å and 10 Li (4 at 2.75 and 6 at 3.18 Å).", "Formation energy: −0.246 eV per atom, from bcc Li (space group Im-3m) and fcc Al (space group Fm-3m).", "Magnetism: no moments survive from a start with parallel spins.", "Band gap (optB88-vdW): none, as the valence and conduction bands overlap, by at least 0.42 eV. The density of states at the Fermi level, averaged over about 0.1 eV, is 0.18 per eV per atom."]}, "run_times": {"this_calculation": ["VASP, optB88-vdW single point (4 atoms, 4×4×4 k-mesh, spin-polarised, light settings): 11 s on 16 vCPUs (Intel Xeon).", "The learned potential PET-OMat, finite-difference Hessian to precondition DFT's relaxation, 2 runs (4 atoms): 10 to 15 s each on 4 vCPUs (AMD EPYC).", "VASP, optB88-vdW relaxation, 2 runs (4 atoms): 21 s (7×7×7 k-mesh, 2 steps) and 41 s (12×12×12 k-mesh, 3 steps) on 16 vCPUs (Intel Xeon).", "VASP, optB88-vdW single point with band energies (4 atoms, 9×9×9 k-mesh, bands at 292 k-points): 49 s on 16 vCPUs (AMD EPYC).", "Together these used 34 vCPU-minutes."]}}